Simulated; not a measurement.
{"formula": "MgZr2TiC", "space_group": "P4/mmm", "property": "Bader charges", "method": {"name": "r²SCAN, with Bader's analysis of the density", "program": "our DFT code", "known_error": "In our tests on over 100 crystals, our DFT code's and VASP's mean charges of an element differed by 0.01 e in the median, and by about 0.3 e at most, in perchlorates, where our DFT code's match a calculation with all the electrons."}, "notes": ["A Bader charge is not an oxidation state: in a salt it's usually smaller, and in an alloy it also counts how the atoms share the space.", "Our own script averages the atoms' charges, and gives any maximum of the density on a bond between two like atoms of a non-metal or metalloid to those atoms.", "Electrons between the atoms, as in an electride, count as an atom's unless the density has a maximum there."], "caution": "The crystal's structure or ground state is in some doubt; see the notes after the results.", "structure": {"cell": {"a": 4.593, "c": 4.27}, "sites": [["Mg", "1a", 0, 0, 0], ["Zr", "2e", 0, 0.5, 0.5], ["Ti", "1c", 0.5, 0.5, 0], ["C", "1d", 0.5, 0.5, 0.5]], "relaxed_in": "r²SCAN", "starting_structure": "a calculated one from the Alexandria database"}, "values": {"mean_charges_e": {"Mg": 1.39, "Zr": 0.42, "Ti": 0.59, "C": -2.8}, "mean_basin_volumes_Å3": {"Mg": 7.0, "Zr": 23.5, "Ti": 17.6, "C": 18.4}, "electrons_outside_the_atoms_per_formula_unit": 0.02}, "ground_state": {"method": "r²SCAN", "program": "our DFT code", "energy_above_hull_meV_per_atom": 68, "magnetic_order": "antiferromagnetic"}, "notes_on_the_results": {"notes": ["The density has maxima away from the nuclei, whose 0.02 electrons per formula unit belong to no atom.", "The remaining notes are on the crystal's structure and ground state.", "Only some starts reach its moments, and DFT often gives such a metal moments that the real one lacks, so this one's may not be real."]}, "run_times": {"this_property": ["Our DFT code, r²SCAN single point with Bader charges (10 atoms, 8×8×8 k-mesh, spin-polarised): 22 s on 16 vCPUs (AMD EPYC)."]}}